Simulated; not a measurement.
{"formula": "K4CuV5O15Cl", "space_group": "P4", "property": "a calculation that gave no result", "of": {"calculation": "a switching path"}, "method": {"name": "a switching path, for the crystal as relaxed in r²SCAN", "program": "The DFT code for the ground state"}, "notes": ["The remaining notes are on the crystal's structure and ground state.", "r²SCAN can choose the wrong magnetic order, or give one to a crystal that really has none."], "caution": "The crystal's structure or ground state is in some doubt; see the notes after the results.", "structure": {"cell": {"a": 8.841, "c": 5.466}, "sites": [["K", "4d", 0.1533, 0.3149, 0], ["Cu", "1a", 0, 0, 0.4069], ["V", "1b", 0.5, 0.5, 0.4377], ["V", "4d", 0.138, 0.6303, 0.4703], ["O", "1b", 0.5, 0.5, 0.7268], ["O", "2c", 0, 0.5, 0.3507], ["O", "4d", 0.0929, 0.8028, 0.3686], ["O", "4d", 0.1396, 0.622, 0.7687], ["O", "4d", 0.3143, 0.5836, 0.3455], ["Cl", "1a", 0, 0, 0.8707]], "relaxed_in": "r²SCAN", "starting_structure": "a measured one from the Crystallography Open Database"}, "ground_state": {"method": "r²SCAN", "program": "dft", "energy_above_hull_meV_per_atom": 0, "magnetic_order": "ferromagnetic", "kind_of_order_is_decided_in_this_method": false}, "notes_on_the_results": {"notes": ["The polarisation would be the change from a reference, a non-polar structure halfway to the reversed crystal, and each near one that DFT was given couldn't be relaxed, or changed too far as it relaxed. The search went on to far references, which take a large shear, or a shift of over 1.2 Å for some atom or 0.56 Å as a root mean square. Their paths' values are printed only for comparison, since a real crystal may well not switch by so long a route. A far one, in space group P-1, lies 72.4 meV per atom above the crystal. Its unrelaxed path's barrier is 372 meV per atom, and it carries 1.4 μC/cm². Of three far references that were found, DFT was given only the one that a learned potential, PET-OMat, chose after relaxing each itself. No value here is the potential's.", "The remaining notes are on the crystal's structure and ground state.", "The magnetic order is undecided, since the lowest states are too close to rank with confidence.", "The gap depends on the order: in r²SCAN and on the same k-points, another state, with opposed spins and no net moment, has a gap that is 0.20 eV wider.", "Without a U, the gap in r²SCAN of a compound with moments on an open d shell can be several times too narrow."]}, "run_times": {"this_calculation": ["r²SCAN relaxation, 5 runs (26 atoms, spin-polarised): from 22 s (48 k-points, 2 steps) to 2.2 min (48 k-points, 20 steps) on 16 vCPUs (AMD EPYC), summing to 5.1 min.", "r²SCAN single point, 2 runs (26 atoms, spin-polarised): 31 s (252 k-points) and 49 s (90 k-points) on 16 vCPUs (AMD EPYC).", "The learned potential PET-OMat, screening of polarisation-switching paths (26 atoms, 3 paths): 34 s on 4 vCPUs (AMD EPYC).", "r²SCAN single point with band energies, 2 runs (26 atoms, 90 k-points, spin-polarised): 60 s (bands at 66 k-points) and 65 s (bands at 179 k-points) on 16 vCPUs (AMD EPYC).", "r²SCAN single point with Berry-phase polarisation, 11 runs (26 atoms, 80 k-points, spin-polarised): 28 to 60 s each on 16 vCPUs (AMD EPYC), summing to 9.2 min.", "Together these used 4.8 vCPU-hours."]}}